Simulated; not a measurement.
{"formula": "NaAg2AsCl6", "space_group": "R3", "property": "relaxed structure and formation energy", "method": {"name": "r²SCAN+rVV10", "program": "dft"}, "notes": ["The hull is built from a list of measured and predicted phases of these elements, in the same method. Most of those were relaxed by a learned potential and then loosely by DFT, which in a few left the potential's cell as it was.", "In our tests the cohesive energies of 22 transition metals missed by 0.4 eV per atom on average, and a compound carries its elements' errors in proportion.", "A label such as Ag1 counts that element's sites, in the structure's order.", "The formation energy is relative to bcc Na, fcc Ag, grey As and Cl₂ molecules.", "Our list of phases has no other structure of this formula, so none was compared.", "r²SCAN+rVV10 puts Cu's and Ag's filled d levels too high, so such a compound's gap is typically 1 to 2 eV too narrow, and can close."], "caution": "Some of these results are doubtful; see the notes after them.", "values": {"formation_energy_eV_per_atom": -0.999, "energy_above_hull_meV_per_atom": 62, "cohesive_energy_eV_per_atom": 2.84, "band_gap_eV": 3.16, "gap_is_direct": true, "least_direct_gap_eV": 3.16, "density_g_per_cm3": 3.72, "volume_Å3_per_atom": 23.51, "magnetic_order": "none", "dimensions_of_bonding": 3, "is_polar": true, "nearest_neighbours_Å": {"As–Cl": 2.45, "Ag–Cl": 2.57, "Na–Cl": 2.73}, "neighbours": {"Na": "6 Cl (3 at 2.73 and 3 at 2.78 Å) [NaCl₆ octahedron, angles 86 to 100°]", "Ag1": "6 Cl (3 at 2.65 and 3 at 2.85 Å) [AgCl₆ octahedron, angles 78 to 105°]", "Ag2": "6 Cl (3 at 2.57 and 3 at 3.09 Å) [AgCl₆ octahedron, uneven bonds, angles 67 to 114°]", "As": "6 Cl (3 at 2.45 and 3 at 2.57 Å) [AsCl₆ octahedron]", "Cl1": "1 As at 2.45 Å, 2 Ag at 2.65 and 3.09 Å and 1 Na at 2.73 Å", "Cl2": "2 Ag at 2.57 and 2.85 Å, 1 As at 2.57 Å and 1 Na at 2.78 Å"}, "shortest_distances_of_other_pairs_Å": {"Na–Ag": 3.55}, "lowest_mixture_of_other_formulas": [{"formula": "AgCl", "space_group": "Fm-3m", "share_of_atoms": 0.4, "formation_energy_eV_per_atom": -0.673, "structure_is_from": "the Materials Project"}, {"formula": "AsCl3", "space_group": "P2_12_12_1", "share_of_atoms": 0.4, "formation_energy_eV_per_atom": -0.905, "structure_is_from": "the Materials Project"}, {"formula": "NaCl", "space_group": "Fm-3m", "share_of_atoms": 0.2, "formation_energy_eV_per_atom": -2.147, "structure_is_from": "the Materials Project"}], "energy_above_that_mixture_meV_per_atom": 62}, "structure": {"cell": {"a": 6.798, "c": 17.625}, "sites": [["Na", "3a", 0, 0, 0], ["Ag", "3a", 0, 0, 0.2013], ["Ag", "3a", 0, 0, 0.7286], ["As", "3a", 0, 0, 0.512], ["Cl", "9b", 0.0032, 0.711, 0.5941], ["Cl", "9b", 0.0349, 0.3377, 0.0977]], "relaxed_in": "r²SCAN+rVV10", "before_relaxation": {"source": "a calculated one from the Alexandria database", "space_group": "R3", "cell": {"a": 6.904, "c": 18.764}, "sites": [["Na", "3a", 0, 0, 0], ["Ag", "3a", 0, 0, 0.191], ["Ag", "3a", 0, 0, 0.7588], ["As", "3a", 0, 0, 0.5138], ["Cl", "9b", 0.0017, 0.7112, 0.5862], ["Cl", "9b", 0.0353, 0.3388, 0.0963]]}}, "notes_on_the_results": {"notes": ["DFT reaches this structure both by itself and after a learned potential has taken the relaxation's first steps. No distortion of lower symmetry was looked for, except any that an order of spins or orbitals brings, so the crystal may be unstable against one.", "The crystal's relaxation moved far from the starting structure.", "Through its 6 Cl, Na shares a face with 1 Ag, edges with 3 Ag, and corners with 3 Ag and 6 As. Through its 6 Cl, Ag1 shares a face with 1 Na, edges with 3 As, and corners with 3 Na and 6 Ag (Ag–Cl–Ag 117 to 130°). Through its 6 Cl, Ag2 shares a face with 1 As, edges with 3 Na, and corners with 6 Ag (Ag–Cl–Ag 117 to 130°) and 3 As. Through its 6 Cl, As shares a face with 1 Ag, edges with 3 Ag, and corners with 6 Na and 3 Ag.", "No moments survive from a start with parallel spins.", "The band gap is direct, at a point near k = (0, 0, 0.33). Here k is in the reciprocal axes of the conventional cell."], "on_the_method": {"known_error": "On compounds with a large volume per atom in our tests, it missed measured formation enthalpies by 0.06 eV per atom and volumes by 1.7% on average. Its competing phases and elements may have used any of our builds. Put on one zero, their energies agreed within 0.13 meV per atom in nine of ten, but about one magnetic run in fifty ended in another state."}}, "run_times": {"relaxation_and_ground_state": ["The learned potential PET-MAD, first guess at the structure, which DFT may not use (10 atoms): 16 s on 4 vCPUs (AMD EPYC).", "r²SCAN+rVV10 single point, 3 runs (10 atoms): from 16 s (50 k-points, spin-polarised) to 28 s (196 k-points) on 4 vCPUs (Intel Xeon), summing to 63 s.", "r²SCAN+rVV10 relaxation (10 atoms, 50 k-points, 8 steps): 18 s on 16 vCPUs (Intel Xeon).", "r²SCAN+rVV10 relaxation, 2 runs (10 atoms, 3×3×3 k-mesh): 13 s (2 steps) and 22 s (10 steps) on 4 vCPUs (Intel Xeon).", "r²SCAN+rVV10 single point with band energies, 2 runs (10 atoms, 50 k-points): 19 s (bands at 40 k-points) and 20 s (bands at 17 k-points) on 4 vCPUs (Intel Xeon).", "Together these used 15 vCPU-minutes."]}}